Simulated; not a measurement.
{"material": "amorphous SiO₂/largely crystalline HfO₂ with an oxide layer of 75% Li and 25% Ba", "family": "dipole layers between amorphous silica and largely crystalline hafnia", "design": {"dopant": "Li", "codopant": "Ba", "share": 25}, "added_cations_1e14_per_cm2": {"Ba": 1.81, "Li": 5.44}, "method": "Learned potentials made this structure. NEP89 quenched the two films, and PET-MAD relaxed them, and then, with every mass set to 25 u, melted the middle of the stack at 5000 K, held it at 3200 K for 4.5 ps, cooled it to 1400 K in 9 ps and then to 100 K, and relaxed it. r²SCAN at 500 eV (PAW, Γ point, dipole correction) then relaxed it for up to 12 steps, towards 0.12 eV/Å. Atoms tagged 0 stayed where the potentials put them, and those tagged 2 moved as one body. The undoped stacks' and crystalline oxides' values were calculated beforehand in the DFT code, with the same PAW files. A threshold shift is the vacuum step of a blank, which is the same stack with a layer of HfO₂, less this stack's.", "check_against_measurements": "This method missed its check: for six elements, differences between mean shifts were 0.32 V off, where 0.25 was allowed and predicting no change gives 0.44. That supports a large change's direction, and not its size. The other quantities are unchecked. No measured shift was compared for Ba. No measured shift was compared for Li.", "limits": "There is no silicon channel, gate metal or fixed charge, and the layer was put at the interface by hand. The potentials have no explicit long-range electrostatics. PET-MAD's energies favour large dipoles more than r²SCAN's do, so it probably exaggerates differences between layers. The slab's free faces can set its gap. The melt's height is fixed by an assumed volume for each oxide, which the added thickness mostly repeats.", "note": "This is one small glass. Its step scatters from glass to glass by 0.6 to 1.2 V, depending on the layer, so only the mean of many is a prediction. A state's shares are as the DFT code divides it among the atoms, and another division would give other shares.", "zero_of_the_shifts": "The blank only adds HfO₂ to HfO₂, which should shift nothing, yet its vacuum step lies 0.26 ± 0.05 V from that of the stack with no layer, for an unknown cause. So the zero of these shifts is unsure by about that much, and those from the blank were mostly more negative than the measured ones.", "threshold_shift_of_all_cells_V": {"mean": -1.077, "standard_error": 0.077, "cells": 126, "mean_from_the_stack_with_no_layer": -0.805}, "r2SCAN": {"vacuum_step_hafnia_less_silica_eV": -0.335, "slab_gap_eV": 4.434, "highest_filled_state_shares": {"O": 0.95, "Si": 0.0, "Hf": 0.04, "Li": 0.0, "Ba": 0.0}, "lowest_empty_state_shares": {"O": 0.41, "Si": 0.01, "Hf": 0.57, "Li": 0.01, "Ba": 0.0}, "threshold_shift_V": -1.609, "largest_force_left_eV_per_angstrom": 0.118, "dopants": {"Ba": {"effective_coordination_number": 6.02, "oxygen_bond_angstrom": 2.719, "share_of_its_oxygens_on_Si": 0.62, "share_of_its_oxygens_on_Hf": 0.54}, "Li": {"effective_coordination_number": 3.19, "oxygen_bond_angstrom": 1.912, "share_of_its_oxygens_on_Si": 0.81, "share_of_its_oxygens_on_Hf": 0.44}}, "Si_O_Si_bridges": 41, "oxygens_on_one_Si": 14, "O_O_bonds": 0}, "structure_from_the_learned_potentials": {"cell_angstrom": [10.5, 10.5, 28.0], "elements": "O O O O O Si Si O Si Si Si Si O O O O O O Si O O O Si O Si Si O Si Si O O O O O O Si O O O O Si O O O O Si Si Si O O O Si Si Si O O O O O O O Si O O O Si O O Si Si O O Hf Hf O Hf Hf O Hf O O O O O Hf O O O O Hf O O Hf Hf Hf Hf Hf O Hf O O Hf Hf O O O O O O O O Hf O O Hf O Hf O O O O O Hf O O Hf O O O O O Hf O O O O Hf O Hf O O O Hf O Li Li O Li Li Li Li O Ba Ba O O O", "tags": "1110001010101101001111000100110001011100111010110101001111011100011100002121211222111211111221211111222121112222222222212111111221222111211212221111111111111", "positions_angstrom": [[7.597, 0.58, 10.182], [1.456, 7.613, 10.055], [8.368, 5.56, 12.783], [3.056, 2.138, 5.373], [9.836, 2.84, 7.666], [6.588, 8.017, 8.623], [6.775, 7.677, 15.554], [6.633, 6.939, 7.419], [2.868, 8.223, 9.448], [5.746, 5.693, 6.931], [4.585, 2.228, 11.255], [9.728, 3.36, 6.112], [7.569, 0.016, 12.833], [1.523, 10.063, 11.562], [7.892, 8.933, 8.468], [9.778, 0.621, 14.863], [4.562, 0.267, 6.54], [6.863, 2.815, 7.606], [5.192, 7.489, 11.18], [7.831, 2.648, 11.989], [4.215, 3.576, 12.062], [6.434, 7.445, 10.1], [1.737, 2.535, 6.207], [1.404, 1.349, 7.283], [3.181, 6.99, 6.786], [1.094, 5.968, 10.112], [0.522, 5.616, 8.615], [4.098, 9.515, 7.407], [9.8, 6.277, 12.649], [1.684, 4.669, 15.728], [2.936, 9.624, 8.559], [5.341, 8.984, 8.296], [10.031, 4.957, 6.237], [9.782, 9.795, 10.406], [1.696, 6.51, 6.385], [0.268, 0.476, 11.002], [3.909, 8.343, 10.656], [3.135, 5.466, 13.343], [3.284, 7.019, 8.421], [5.412, 4.876, 8.292], [0.335, 4.546, 14.903], [0.543, 1.542, 9.809], [4.785, 5.942, 11.281], [1.871, 3.975, 6.975], [10.178, 1.216, 12.295], [6.883, 3.196, 6.011], [3.549, 5.092, 11.888], [0.178, 1.469, 13.854], [3.531, 8.483, 6.284], [1.796, 1.049, 13.704], [0.426, 2.668, 5.251], [2.692, 0.293, 12.508], [5.512, 3.273, 8.406], [0.095, 1.511, 8.238], [10.348, 5.791, 11.124], [5.77, 8.153, 12.485], [2.368, 5.144, 10.7], [6.002, 6.244, 15.528], [6.562, 4.777, 5.882], [3.208, 1.377, 11.377], [5.655, 1.235, 11.942], [8.588, 10.15, 9.298], [9.449, 0.382, 8.141], [4.343, 6.039, 6.206], [8.344, 2.953, 5.404], [7.313, 1.178, 11.727], [5.302, 2.71, 9.888], [3.843, 9.989, 13.219], [0.892, 5.282, 7.077], [4.426, 1.811, 6.164], [4.299, 2.592, 7.587], [5.72, 2.302, 5.316], [7.421, 1.876, 22.319], [9.262, 0.675, 17.031], [2.168, 0.732, 22.738], [0.226, 8.306, 18.617], [3.92, 1.882, 22.318], [5.653, 9.644, 19.035], [5.859, 9.803, 13.783], [2.165, 5.986, 22.746], [0.418, 3.136, 20.74], [9.168, 8.426, 22.688], [5.88, 7.185, 18.62], [0.398, 9.7, 17.127], [3.946, 2.921, 18.554], [5.673, 0.732, 22.742], [3.629, 1.56, 16.956], [5.646, 8.878, 15.708], [9.228, 1.802, 18.78], [7.494, 2.996, 18.447], [9.404, 4.344, 18.928], [0.416, 5.661, 20.932], [3.916, 7.136, 22.316], [2.099, 0.316, 17.583], [9.169, 9.793, 21.21], [5.386, 5.6, 17.425], [7.454, 8.566, 18.585], [5.541, 4.291, 19.128], [9.102, 5.825, 17.528], [8.974, 7.18, 19.009], [9.166, 5.984, 22.749], [0.417, 1.879, 22.319], [5.669, 9.797, 21.213], [2.172, 1.593, 19.105], [5.668, 5.988, 22.746], [2.124, 9.237, 19.069], [3.75, 9.63, 17.17], [2.143, 4.19, 18.962], [7.42, 0.411, 20.921], [5.667, 3.174, 22.693], [9.169, 3.17, 22.702], [2.167, 9.8, 21.21], [2.165, 8.427, 22.682], [0.417, 8.387, 20.729], [7.419, 7.133, 22.318], [0.417, 0.414, 20.924], [9.168, 4.543, 21.227], [7.427, 3.134, 20.74], [5.664, 8.428, 22.688], [0.673, 1.799, 16.992], [3.919, 8.388, 20.73], [8.012, 2.223, 16.631], [0.534, 2.888, 18.699], [3.596, 6.668, 17.609], [7.476, 10.139, 17.177], [5.464, 0.304, 16.908], [7.876, 7.485, 16.773], [7.423, 8.383, 20.732], [3.917, 5.66, 20.933], [0.168, 3.077, 14.139], [3.921, 0.414, 20.926], [5.668, 4.548, 21.224], [2.17, 3.173, 22.694], [7.314, 4.718, 17.351], [0.472, 6.673, 17.505], [9.194, 9.665, 19.063], [0.416, 7.135, 22.316], [4.222, 4.074, 16.928], [4.072, 8.273, 18.622], [9.167, 0.727, 22.74], [5.795, 1.843, 18.302], [7.42, 5.66, 20.932], [2.165, 4.546, 21.222], [3.92, 3.136, 20.736], [0.307, 8.448, 11.336], [8.432, 4.25, 11.444], [5.651, 0.937, 15.022], [2.093, 5.522, 17.454], [7.576, 7.391, 12.723], [2.31, 6.218, 14.7], [8.976, 9.4, 13.717], [9.721, 7.866, 12.649], [3.433, 3.038, 14.777], [7.48, 3.651, 14.574], [0.378, 5.708, 13.742], [9.515, 4.796, 15.78], [7.517, 8.337, 14.296]]}, "structure_after_r2SCAN": {"cell_angstrom": [10.5, 10.5, 28.0], "elements": "O O O O O Si Si O Si Si Si Si O O O O O O Si O O O Si O Si Si O Si Si O O O O O O Si O O O O Si O O O O Si Si Si O O O Si Si Si O O O O O O O Si O O O Si O O Si Si O O Hf Hf O Hf Hf O Hf O O O O O Hf O O O O Hf O O Hf Hf Hf Hf Hf O Hf O O Hf Hf O O O O O O O O Hf O O Hf O Hf O O O O O Hf O O Hf O O O O O Hf O O O O Hf O Hf O O O Hf O Li Li O Li Li Li Li O Ba Ba O O O", "tags": "1110001010101101001111000100110001011100111010110101001111011100011100002121211222111211111221211111222121112222222222212111111221222111211212221111111111111", "positions_angstrom": [[7.585, 0.599, 10.151], [1.457, 7.628, 10.039], [8.353, 5.609, 12.732], [3.056, 2.138, 5.373], [9.836, 2.84, 7.666], [6.588, 8.017, 8.623], [6.798, 7.742, 15.504], [6.633, 6.939, 7.419], [2.872, 8.226, 9.447], [5.746, 5.693, 6.931], [4.577, 2.23, 11.243], [9.728, 3.36, 6.112], [7.588, 0.035, 12.783], [1.521, 10.068, 11.545], [7.892, 8.933, 8.468], [9.782, 0.658, 14.814], [4.562, 0.267, 6.54], [6.863, 2.815, 7.606], [5.198, 7.492, 11.187], [7.815, 2.681, 11.944], [4.198, 3.584, 12.031], [6.434, 7.446, 10.096], [1.737, 2.535, 6.207], [1.404, 1.349, 7.283], [3.181, 6.99, 6.786], [1.101, 5.983, 10.102], [0.522, 5.616, 8.615], [4.098, 9.515, 7.407], [9.792, 6.311, 12.618], [1.67, 4.721, 15.675], [2.936, 9.624, 8.559], [5.341, 8.984, 8.296], [10.031, 4.957, 6.237], [9.782, 9.806, 10.398], [1.696, 6.51, 6.385], [0.269, 0.486, 10.992], [3.912, 8.334, 10.649], [3.106, 5.497, 13.295], [3.284, 7.019, 8.421], [5.412, 4.876, 8.292], [0.316, 4.574, 14.864], [0.556, 1.548, 9.796], [4.804, 5.94, 11.275], [1.871, 3.975, 6.975], [10.178, 1.26, 12.256], [6.883, 3.196, 6.011], [3.549, 5.101, 11.858], [0.176, 1.512, 13.814], [3.531, 8.483, 6.284], [1.789, 1.076, 13.67], [0.426, 2.668, 5.251], [2.686, 0.308, 12.49], [5.512, 3.273, 8.406], [0.095, 1.511, 8.238], [10.353, 5.822, 11.1], [5.766, 8.174, 12.48], [2.383, 5.155, 10.655], [6.028, 6.312, 15.462], [6.562, 4.777, 5.882], [3.207, 1.373, 11.342], [5.653, 1.243, 11.924], [8.584, 10.155, 9.298], [9.449, 0.382, 8.141], [4.343, 6.039, 6.206], [8.344, 2.953, 5.404], [7.313, 1.204, 11.702], [5.3, 2.708, 9.878], [3.84, 10.009, 13.197], [0.892, 5.282, 7.077], [4.426, 1.811, 6.164], [4.299, 2.592, 7.587], [5.72, 2.302, 5.316], [7.446, 1.953, 22.246], [9.282, 0.749, 16.986], [2.193, 0.81, 22.665], [0.253, 8.382, 18.542], [3.945, 1.96, 22.246], [5.675, 9.729, 18.948], [5.87, 9.862, 13.76], [2.19, 6.064, 22.673], [0.442, 3.213, 20.667], [9.193, 8.503, 22.615], [5.901, 7.278, 18.537], [0.423, 9.773, 17.058], [3.965, 3.01, 18.488], [5.697, 0.81, 22.669], [3.66, 1.64, 16.908], [5.667, 8.94, 15.664], [9.258, 1.879, 18.714], [7.53, 3.078, 18.382], [9.418, 4.422, 18.859], [0.44, 5.739, 20.859], [3.94, 7.214, 22.243], [2.122, 0.394, 17.52], [9.193, 9.871, 21.136], [5.4, 5.684, 17.372], [7.479, 8.646, 18.519], [5.554, 4.381, 19.053], [9.114, 5.906, 17.472], [8.997, 7.258, 18.946], [9.19, 6.062, 22.676], [0.442, 1.956, 22.246], [5.694, 9.874, 21.14], [2.185, 1.671, 19.041], [5.692, 6.066, 22.672], [2.144, 9.319, 18.996], [3.773, 9.709, 17.105], [2.166, 4.274, 18.883], [7.445, 0.488, 20.848], [5.692, 3.252, 22.62], [9.194, 3.248, 22.628], [2.192, 9.877, 21.137], [2.189, 8.505, 22.609], [0.442, 8.465, 20.656], [7.443, 7.21, 22.245], [0.442, 0.492, 20.85], [9.192, 4.62, 21.154], [7.452, 3.211, 20.667], [5.689, 8.506, 22.615], [0.701, 1.882, 16.924], [3.943, 8.466, 20.657], [8.016, 2.292, 16.574], [0.563, 2.971, 18.63], [3.608, 6.747, 17.56], [7.504, 10.212, 17.114], [5.489, 0.386, 16.881], [7.903, 7.554, 16.712], [7.447, 8.46, 20.659], [3.942, 5.738, 20.86], [0.178, 3.115, 14.085], [3.946, 0.492, 20.853], [5.693, 4.626, 21.151], [2.194, 3.251, 22.62], [7.328, 4.794, 17.289], [0.483, 6.75, 17.425], [9.223, 9.742, 18.986], [0.441, 7.212, 22.242], [4.245, 4.157, 16.85], [4.087, 8.354, 18.558], [9.191, 0.805, 22.666], [5.82, 1.93, 18.254], [7.444, 5.738, 20.859], [2.19, 4.624, 21.149], [3.944, 3.213, 20.664], [0.317, 8.466, 11.322], [8.418, 4.282, 11.425], [5.668, 1.002, 14.97], [2.103, 5.61, 17.379], [7.582, 7.438, 12.697], [2.217, 6.284, 14.61], [9.002, 9.444, 13.683], [9.728, 7.9, 12.624], [3.412, 3.089, 14.753], [7.406, 3.741, 14.564], [0.366, 5.732, 13.698], [9.494, 4.834, 15.727], [7.542, 8.401, 14.25]]}, "run_times": ["melt and quench of 2 cells with the learned potential PET-MAD, 64 runs (157 atoms): 1,957 to 4,808 s each on 4 vCPUs (AMD EPYC, Intel Xeon).", "r²SCAN relaxation, 126 runs (157 atoms): 85 to 944 s each on 16 vCPUs (AMD EPYC, Intel Xeon).", "HSE06 single point, 4 runs (157 atoms): 383 to 562 s each on 16 vCPUs (AMD EPYC)."]}